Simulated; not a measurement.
{"formula": "Na3Y(BO3)2", "space_group": "P2_1/c", "property": "electric field gradients and quadrupole couplings", "method": {"name": "r²SCAN", "program": "dft", "known_error": "In our tests on 74 crystals, 83 quadrupole couplings of various elements lay typically 10% from the measured ones, and within 25% four times in five, though small ones can be far off."}, "notes": ["The gradients are for atoms at rest. Vzz is the tensor's principal value of largest size. A coupling is the size of eQVzz/h, for the isotope's tabulated quadrupole moment Q (Stone, IAEA, INDC(NDS)-0833, 2021). A site's number counts its element's sites in the structure's order.", "The remaining notes are on the crystal's structure and ground state.", "The gap in r²SCAN is typically 20 to 30% too narrow, by our tests."], "caution": "Some of these results are doubtful; see the notes after them.", "values": {"sites": {"Na1": {"Vzz_1e21_V_per_m2": 0.94, "asymmetry": 0.53, "isotope": "23Na", "quadrupole_coupling_size_MHz": 2.36, "highest_NQR_line_MHz": 1.24}, "Na2": {"Vzz_1e21_V_per_m2": 2.72, "asymmetry": 0.3, "isotope": "23Na", "quadrupole_coupling_size_MHz": 6.83, "highest_NQR_line_MHz": 3.47}, "Na3": {"Vzz_1e21_V_per_m2": 1.07, "asymmetry": 0.65, "isotope": "23Na", "quadrupole_coupling_size_MHz": 2.7, "highest_NQR_line_MHz": 1.44}, "Y": {"Vzz_1e21_V_per_m2": 2.06, "asymmetry": 0.81}, "B1": {"Vzz_1e21_V_per_m2": 2.64, "asymmetry": 0.21, "Vzz_axis": "at 89° to its shortest bond (to O)", "isotope": "11B", "quadrupole_coupling_size_MHz": 2.59, "highest_NQR_line_MHz": 1.3}, "B2": {"Vzz_1e21_V_per_m2": 2.69, "asymmetry": 0.05, "Vzz_axis": "at 89° to its shortest bond (to O)", "isotope": "11B", "quadrupole_coupling_size_MHz": 2.64, "highest_NQR_line_MHz": 1.32}, "O1": {"Vzz_1e21_V_per_m2": -4.13, "asymmetry": 0.95, "isotope": "17O", "quadrupole_coupling_size_MHz": 2.56, "highest_NQR_line_MHz": 0.682}, "O2": {"Vzz_1e21_V_per_m2": -4.82, "asymmetry": 0.74, "isotope": "17O", "quadrupole_coupling_size_MHz": 2.98, "highest_NQR_line_MHz": 0.824}, "O3": {"Vzz_1e21_V_per_m2": -5.86, "asymmetry": 0.78, "isotope": "17O", "quadrupole_coupling_size_MHz": 3.63, "highest_NQR_line_MHz": 0.995}, "O4": {"Vzz_1e21_V_per_m2": -6.83, "asymmetry": 0.64, "isotope": "17O", "quadrupole_coupling_size_MHz": 4.23, "highest_NQR_line_MHz": 1.19}, "O5": {"Vzz_1e21_V_per_m2": -4.83, "asymmetry": 0.74, "isotope": "17O", "quadrupole_coupling_size_MHz": 2.99, "highest_NQR_line_MHz": 0.826}, "O6": {"Vzz_1e21_V_per_m2": -6.16, "asymmetry": 0.67, "isotope": "17O", "quadrupole_coupling_size_MHz": 3.81, "highest_NQR_line_MHz": 1.06}}}, "structure": {"cell": {"a": 6.47, "b": 8.485, "c": 11.991, "beta": 118.19}, "sites": [["Na", "4e", 0.0595, 0.203, 0.0699], ["Na", "4e", 0.3297, 0.5559, 0.1134], ["Na", "4e", 0.3987, 0.7001, 0.383], ["Y", "4e", 0.0958, 0.1274, 0.8279], ["B", "4e", 0.1703, 0.0574, 0.3797], ["B", "4e", 0.3626, 0.5882, 0.6241], ["O", "4e", 0.0789, 0.1159, 0.2561], ["O", "4e", 0.1426, 0.5999, 0.8936], ["O", "4e", 0.2358, 0.6914, 0.6577], ["O", "4e", 0.2529, 0.5082, 0.5102], ["O", "4e", 0.2697, 0.1637, 0.4768], ["O", "4e", 0.401, 0.064, 0.7972]], "relaxed_in": "r²SCAN", "starting_structure": "a measured one from the Crystallography Open Database"}, "ground_state": {"method": "r²SCAN", "program": "dft", "energy_above_hull_meV_per_atom": 0, "magnetic_order": "none"}, "notes_on_the_results": {"notes": ["By Löwdin's projections, B1's p orbital along the axis of Vzz holds 0.59 electrons, and the two across it 0.65 each on average; B2's p orbital along the axis of Vzz holds 0.58 electrons, and the two across it 0.65 each on average. These counts move charge from anions to cations, so they compare only between sites with like neighbours, and to about 0.03 electron. In our tests an imbalance of under 0.2 electron followed the gradient poorly.", "Where the asymmetry is near 1, Vzz's sign and axis say little."]}, "run_times": {"this_property": ["r²SCAN single point with electric field gradients (48 atoms, 72 k-points): 17 s on 16 vCPUs (AMD EPYC).", "r²SCAN single point (48 atoms, 72 k-points): 31 s on 16 vCPUs (AMD EPYC).", "Together these used 13 vCPU-minutes."]}}